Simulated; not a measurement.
{"formula": "LaAs2", "space_group": "Cc", "property": "point defect", "of": {"defect": "Te on As's site", "site": ["As", "4a", 0.2029, 0.3772, 0.0967]}, "method": {"name": "r²SCAN supercell at one k-point, searched from several starting structures in PBEsol, corrected for its size, and set against HSE06's band edges", "program": "VASP 6.6.1, with our DFT code for the band edges and the permittivity, and pydefect 0.10.1 for the correction"}, "notes": ["Only the nearest neighbours are listed, so longer bonds may be left out."], "caution": "Some of these results are doubtful; see the notes after them.", "structure": {"cell": {"a": 12.981, "b": 14.556, "c": 9.155, "beta": 134.81}, "sites": [["La", "4a", 0, 0.0405, 0], ["La", "4a", 0.1048, 0.4584, 0.304], ["La", "4a", 0.1833, 0.2218, 0.6023], ["La", "4a", 0.3898, 0.1973, 0.2067], ["As", "4a", 0.0803, 0.1286, 0.7864], ["As", "4a", 0.2029, 0.3772, 0.0967], ["As", "4a", 0.2926, 0.1274, 0.4276], ["As", "4a", 0.3136, 0.0256, 0.6752], ["As", "4a", 0.3201, 0.3735, 0.9687], ["As", "4a", 0.3947, 0.3725, 0.6937], ["As", "4a", 0.479, 0.1188, 0.9879], ["As", "4a", 0.4858, 0.2477, 0.6289]], "relaxed_in": "r²SCAN", "starting_structure": "a measured one from the Crystallography Open Database"}, "values": {"host_band_gap_eV": 1.05, "stable_charges": [1, 0], "further_charges_may_be_stable": true, "transition_levels": [{"charges": "+1/0", "above_valence_band_eV": 1.04, "below_conduction_band_eV": 0.01, "kind": "shallow donor"}], "formation_energy_with_fermi_level_at_valence_band_top_eV": {"+1": -0.33, "0": 0.71}, "formation_energy_with_fermi_level_in_mid_gap_eV": 0.2, "growth_for_these_energies": {"favours_the_defect": "most", "chemical_potentials_from_elements_at_0_K_eV": {"Te": -0.81, "As": 0.0}, "in_equilibrium_with": ["solid LaAsTe from the Materials Project"]}}, "ground_state": {"method": "r²SCAN", "program": "our DFT code", "energy_above_hull_meV_per_atom": 0, "magnetic_order": "none"}, "notes_on_the_results": {"notes": ["Charges from +1 to −1 were calculated, in a supercell of 48 atoms whose images lie 9.8 Å apart. There, at one mean-value k-point, away from Γ, VASP relaxed eleven defect structures with PBEsol, and then, with r²SCAN, the best at each charge that the defect held. A relaxation stops, often at its first step in the second functional, once it is predicted to gain under 4 meV more in the first or 8 meV in the second, and that gain is counted. One that runs out of steps may have up to 50 meV left. The size correction (after Kumagai and Oba) uses a static permittivity of 25 to 26 by axis. Of three sites it is on the one that is lowest at a charge of +1, by 0.91 and 0.95 eV in PBEsol. Its other charges were started only there, and on another site its levels may differ. Of the eight sites that As has, only three were calculated.", "Aligned by the mean electrostatic potential, HSE06's valence-band top lies 0.16 eV below r²SCAN's, and its conduction-band bottom 0.09 eV above r²SCAN's, whose gap is 0.80 eV with the supercell's settings. Unless it is said below, a deep level stays put while those edges move, so its depth changes by that edge's shift.", "The level (+1/0) is shallow: no deeper state of its electron was found by a search that began in PBEsol, and a hydrogen-like model with a calculated band mass of 0.54 free-electron masses binds it by roughly 0.011 eV.", "At a charge of +1, it has 2 As at 3.10 to 3.50 Å and 5 La at 3.23 to 3.28 Å, where As had 2 As at 2.49 to 3.54 Å and 5 La at 3.12 to 3.21 Å.", "Much of the conduction-band bottom lies on La, whose 4f levels r²SCAN misplaces, so the defect's levels are less sure than usual. At a charge of −1 the extra electrons spread widely from each of the search's usual starting structures that settled in PBEsol, whose conduction band lies too low. So three distorted starting structures were relaxed again at a k-point where that band lies 0.11 eV higher. None gave a settled structure with those electrons localised in the gap. A DX centre isn't ruled out.", "With the Fermi level less than 0.33 eV above the valence-band top its energy is below zero, so it would form until it had pushed the Fermi level back.", "Another form of this crystal is 1 meV per atom lower, so this one may be unstable to a distortion that this supercell can't hold.", "The remaining notes are on the crystal's structure and ground state.", "At its size, the gap in r²SCAN is typically 20 to 40% too narrow, by our tests, and can be under half the real one."], "on_the_method": {"known_error": "Twenty donors' levels were 0.15 eV from measured ones on average, but the seven deeper than 0.1 eV were 0.4 off and the worst 1.4; formation energies were 0.5 eV off for Schottky and Frenkel pairs, nearly all in halides, and a like calculation of neutral oxygen vacancies was 0.8 eV off."}}, "run_times": {"this_property": ["Our DFT code, r²SCAN single point (24 atoms, 16 k-points): 32 s on 4 vCPUs (Intel Xeon).", "Our DFT code, HSE06 single point with band energies (24 atoms, 3×3×3 k-mesh, bands at 3 k-points): 11 min on 32 vCPUs (Intel Xeon).", "Our DFT code, r²SCAN single point with band energies (24 atoms, 36 k-points, bands at 4 k-points): 29 s on 16 vCPUs (Intel Xeon).", "Our DFT code, r²SCAN DFPT Γ-point phonons, permittivity and Born charges with their ground state (24 atoms, 48 k-points, further k-points of its own for the field's response): 14 min on 16 vCPUs (Intel Xeon).", "pydefect, finite-size charge corrections, 10 runs: 2 to 3 s each on 4 vCPUs, summing to 22 s.", "Its runs, timed or not, include those on the perfect crystal, and any on an element, but not those behind its hull of competing phases."]}}